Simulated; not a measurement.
{"what": "The least recoil energy that knocks HfF off a surface, as in sputtering and in the ion step of plasma atomic layer etching", "surface": "fluorinated monoclinic HfO₂(-111), with 18.3 F per nm²", "kick": "It's given to the group HfF, led by its Hf, 50° from the outward normal, towards one azimuth that was drawn at random from those with no atom straight ahead. All its atoms get the same velocity, whereas a real collision usually hits one. Of a recoil of the Hf alone, only 90% would be the motion of the group as a whole, so its threshold could be quite different.", "series": "Other records change the material, its ending, the modifier, its coverage, the kicked atoms or the angle.", "method": "Born–Oppenheimer molecular dynamics in plane-wave PAW DFT, with r²SCAN in VASP, a cutoff of 400 eV and no dipole correction. It has Γ alone, Gaussian smearing of 0.08 eV, whose free energy it follows, and the PAW files F, Hf_pv and O.", "search": "The kicked atoms are given one common velocity, and the rest start still, at 0 K. Velocity Verlet moves them on VASP's forces, with no thermostat and a time step that keeps each move under about 0.1 Å. As bonds stretch, the electrons are solved again from spin-polarised starts, and a lower state is taken. A trial near the threshold then goes back to about where that state became the lower. The energy that it still gains is added to the outward motion of the kicked atoms and their ligands. A trial ends once the leading atom has turned back, or has come clear, with whatever it carries, by 2.5 Å more than the covalent radii's sum and at least 4 Å, or by 0.8 Å less once it's over the whole slab and pulled by under 0.2 eV/Å. One that does neither in 1.6 ps or 700 steps, or that nears the slab's next image, counts as not leaving. One that is clear counts as leaving if it has energy to spare. That is its kinetic energy along the normal, less the binding that remains and the numerical drift of the total energy, of which a hot molecule, or one with atoms that weren't kicked, is charged only its rise's share. The binding comes from the slab and the fragment calculated apart, each neutral and as it stands. Kicks are tried until one that takes it off and one that doesn't lie within 6%. That assumes that a stronger kick never does less, which can fail where the atom runs into others or can take them with it. Where that seemed likely, a weaker kick was tried too.", "limits": "This is one site and one direction, and counts only the first flight. What leaves is taken to be neutral, and the electrons stay in their lowest state that was found. Their total spin is free to change, which a real flight may be too quick for, and would then cost more. There are no vibrations, which would spread the threshold, and no spin–orbit coupling, which would lower it for a heavy open-shell atom. It isn't the ion energy at which sputtering begins, since an ion passes on only part of its energy, and that has to be turned outwards.", "check_against_measurements": "Three thresholds in r²SCAN were checked against electron-beam damage. A threshold's largest part is the energy to free an atom, which was checked by 24 elements' cohesive energies, without zero-point or spin–orbit terms. In r²SCAN those are a mean of 0.36 eV (6%) off, and the differences between elements 0.51 eV (25%), of which 94% have the right sign. The three thresholds meet the marks that were set beforehand, and those differences miss theirs, of 20%. Neither check has a surface of this sort, so it's unchecked.", "slab": "Hf₃₆F₄₈O₄₈, over 131 Å². The slab was cut from the bulk crystal, with 3 trilayers, of which the lowest is held. Some of the top layer's O were each exchanged for two F, at places that were sought with the learned potential PET-MAD and ranked in r²SCAN+rVV10. That layer is an oxyfluoride, with about a quarter of the F below the surface. Its back has the same ending, which is held too. A search found a rearranged form of the unmodified surface that r²SCAN+rVV10 puts 1.99 eV a cell lower, which wasn't used. Its lattice is r²SCAN+rVV10's, from our DFT code. Its free atoms were relaxed in r²SCAN in VASP, to a largest force of 0.04 eV/Å.", "threshold_in_r²SCAN": {"eV": 12.5, "between_eV": [12.29, 12.79], "found": "where the spare energy vanishes, by interpolation", "the_Hf_leaves_just_above_it_as": "HfF₄", "note": "After a kick of 12.29 eV, HfF₄ comes clear, but too slowly along the normal to get away. It then still has 1.1 eV of sideways motion, and wasn't followed further, so it might bounce off, and a kick under this threshold remove it in the end."}, "the_kicked_atoms": {"about": "In r²SCAN, before the kick. Bonds are judged by distance, up to 1.25 times the covalent radii's sum, but none is counted between a compound's cations, and only one for an H on a non-metal. Bader's charges scatter by about 0.1 e between like atoms.", "kicked_mass_Da": 197.5, "depth_of_the_Hf_under_the_highest_atom_Å": 1.78, "bonds_to_the_rest_Å": {"Hf–O": [2.01, 2.14, 2.16], "Hf–F": [2.18, 2.2, 2.31, 2.43]}, "bonds_within_the_group_Å": {"Hf–F": [1.88]}, "in_the_way": "Going straight, a kicked Hf would pass 1.71 Å from F 115. They're 2.43 Å apart at rest, and their covalent radii sum to 2.32. So it probably has to squeeze past, and the threshold may not be a measure of its bonds alone.", "Bader_charges_e": {"the_kicked_Hf": 2.73, "the_whole_group": 2.09, "mean_of_the_atoms_that_hold_it": {"F": -0.74, "O": -1.28}}, "the_slab's_gap_on_these_k_points_eV": 5.45}, "frozen_removal_energy": {"about": "The energy to take the kicked atoms far away with every atom frozen, theirs and the slab's, as single points on the r²SCAN structure. The slab and the free atoms are each neutral, and each the lowest that a few starting spins led to. The other methods start from r²SCAN's electronic states, and only rVV10 has long-range dispersion. Nothing relaxes, so it's more than a desorption energy.", "eV": {"r²SCAN": 20.27, "r²SCAN+rVV10": 20.67, "PBEsol": 19.78, "RPBE": 17.59, "HSE06": 20.13}, "the_methods": "agree that it costs energy", "spread_eV": 3.08, "spread_%_of_r²SCAN's": 15.2, "moments_in_r²SCAN_μB": {"free HfF": 1, "the slab that is left": 3.0}}, "trials_in_r²SCAN": [{"kick_eV": 9.66, "outcome": "the Hf turned back", "after_fs": 428, "steps_calculated": 146, "highest_rise_of_the_group's_centre_Å": 3.51, "drift_of_the_total_energy_%_of_the_kick": 11.6}, {"kick_eV": 11.34, "outcome": "HfF₄ comes clear, but would fall back", "after_fs": 1139, "steps_calculated": 393, "highest_rise_of_the_group's_centre_Å": 5.49, "binding_that_remains_eV": 0.07, "spare_eV": -0.45, "drift_of_the_total_energy_%_of_the_kick": 23.6}, {"kick_eV": 12.29, "outcome": "HfF₄ comes clear, but would fall back", "after_fs": 475, "steps_calculated": 170, "highest_rise_of_the_group's_centre_Å": 4.85, "binding_that_remains_eV": 0.04, "spare_eV": -0.05, "drift_of_the_total_energy_%_of_the_kick": 8.5}, {"kick_eV": 12.79, "outcome": "HfF₄ leaves", "after_fs": 458, "steps_calculated": 170, "highest_rise_of_the_group's_centre_Å": 5.12, "binding_that_remains_eV": 0.07, "spare_eV": 0.11, "drift_of_the_total_energy_%_of_the_kick": 8.4}, {"kick_eV": 13.32, "outcome": "HfF₄ leaves", "after_fs": 412, "steps_calculated": 154, "highest_rise_of_the_group's_centre_Å": 5.16, "binding_that_remains_eV": 0.01, "spare_eV": 0.37, "drift_of_the_total_energy_%_of_the_kick": 7.7}, {"kick_eV": 18.37, "outcome": "HfF₄ leaves", "after_fs": 337, "steps_calculated": 146, "highest_rise_of_the_group's_centre_Å": 5.05, "binding_that_remains_eV": 0.18, "spare_eV": 0.14, "drift_of_the_total_energy_%_of_the_kick": 6.3}, {"kick_eV": 21.61, "outcome": "HfF₃ comes clear, but would fall back", "after_fs": 451, "steps_calculated": 210, "highest_rise_of_the_group's_centre_Å": 6.4, "binding_that_remains_eV": 2.35, "spare_eV": -2.24, "gained_by_changes_of_spin_state_eV": 0.01, "drift_of_the_total_energy_%_of_the_kick": 5.5}, {"kick_eV": 22.8, "outcome": "HfF₄ leaves", "after_fs": 312, "steps_calculated": 160, "highest_rise_of_the_group's_centre_Å": 5.2, "binding_that_remains_eV": 0.12, "spare_eV": 1.02, "drift_of_the_total_energy_%_of_the_kick": 4.9}, {"kick_eV": 24.05, "outcome": "HfF₄ leaves", "after_fs": 303, "steps_calculated": 154, "highest_rise_of_the_group's_centre_Å": 5.23, "binding_that_remains_eV": 0.23, "drift_of_the_total_energy_%_of_the_kick": 4.0}, {"kick_eV": 25.37, "outcome": "HfF₄ leaves", "after_fs": 253, "steps_calculated": 130, "highest_rise_of_the_group's_centre_Å": 4.63, "binding_that_remains_eV": 0.13, "spare_eV": 1.46, "drift_of_the_total_energy_%_of_the_kick": 3.0}, {"kick_eV": 26.77, "outcome": "HfF₄ leaves", "after_fs": 286, "steps_calculated": 143, "highest_rise_of_the_group's_centre_Å": 5.35, "binding_that_remains_eV": 0.16, "spare_eV": 1.2, "drift_of_the_total_energy_%_of_the_kick": 3.3}, {"kick_eV": 44.62, "outcome": "HfF₅ leaves", "after_fs": 153, "steps_calculated": 105, "highest_rise_of_the_group's_centre_Å": 5.06, "kinetic_energy_along_the_normal_eV": 11.98, "binding_that_remains_eV": 1.48, "spare_eV": 10.24, "gained_by_changes_of_spin_state_eV": 0.02, "drift_of_the_total_energy_%_of_the_kick": 1.1}], "the_slowest_flight_that_left": {"about": "In r²SCAN, after the kick of 12.79 eV. The rise, the kinetic energy and the pull are along the normal, for the centre of mass of the kicked atoms with any ligands that hung on them, less any that have broken away. Their moment is that within the PAW spheres, which hold only part of it.", "columns": ["fs", "rise_Å", "kinetic_energy_eV", "the_cell's_potential_energy_eV", "pull_back_eV_per_Å", "moment_μB"], "rows": [[24.34, 0.53, 4.47, 3.41, 1.4, 0.0], [48.34, 1.02, 4.18, 4.61, 0.21, 0.0], [72.34, 1.51, 4.09, 5.24, 0.0, 0.0], [99.34, 2.02, 2.96, 5.93, 4.37, 0.0], [135.32, 2.51, 1.45, 5.94, -0.38, 0.0], [174.08, 3.0, 1.78, 5.75, 0.2, 0.0], [216.93, 3.52, 1.13, 6.11, 0.88, 0.0], [279.29, 4.01, 0.38, 7.46, 0.01, 0.0], [352.38, 4.52, 0.61, 7.57, -1.74, 0.0], [431.03, 5.0, 0.15, 6.98, 1.6, 0.0]], "hardest_pull_eV_per_Å": 4.53, "at_a_rise_of_Å": 2.12, "as_HfF₄_comes_clear": {"angle_from_the_normal_deg": 56, "kinetic_energy_of_its_sideways_motion_eV": 1.14, "kinetic_energy_of_its_rotation_and_vibration_eV": 2.15, "kinetic_energy_of_the_slab_eV": 2.82, "largest_move_of_an_atom_of_the_slab_Å": 2.08}}, "tests_of_the_method": {"The frozen removal energy in r²SCAN on a shifted 2×2 mesh": {"eV": 20.28, "difference_eV": 0.0, "difference_%": 0.0}}, "structure": {"about": "In Å, with atoms counted from 0.", "cell": [[11.87, 0.0, 0.0], [-4.945, 11.033, 0.0], [0.0, 0.0, 24.8]], "symbols": ["F", "F", "F", "F", "F", "F", "F", "F", "F", "F", "F", "F", "F", "F", "F", "F", "F", "F", "Hf", "Hf", "Hf", "O", "O", "O", "Hf", "Hf", "Hf", "Hf", "Hf", "Hf", "F", "F", "F", "Hf", "Hf", "Hf", "F", "F", "F", "O", "O", "O", "O", "O", "O", "O", "O", "O", "O", "O", "O", "O", "O", "O", "O", "O", "O", "Hf", "Hf", "Hf", "O", "O", "O", "Hf", "Hf", "Hf", "Hf", "Hf", "Hf", "O", "O", "O", "Hf", "Hf", "Hf", "O", "O", "O", "O", "O", "O", "O", "O", "O", "O", "O", "O", "O", "O", "O", "O", "O", "O", "F", "F", "F", "Hf", "Hf", "Hf", "F", "F", "F", "Hf", "Hf", "Hf", "Hf", "Hf", "Hf", "O", "O", "O", "Hf", "Hf", "Hf", "F", "F", "F", "F", "F", "F", "F", "F", "F", "F", "F", "F", "F", "F", "F", "F", "F", "F"], "positions": [[-1.868, 9.308, 2.0], [3.736, 5.632, 2.0], [9.338, 1.95, 2.002], [0.893, 5.012, 2.549], [6.496, 1.331, 2.55], [7.156, 8.689, 2.55], [2.478, 2.904, 2.79], [3.136, 10.257, 2.793], [8.741, 6.584, 2.793], [-0.059, 2.375, 2.91], [6.208, 6.051, 2.912], [0.603, 9.726, 2.913], [7.902, 3.656, 3.112], [2.297, 7.333, 3.113], [-3.308, 11.009, 3.113], [10.588, 0.273, 3.436], [4.982, 3.952, 3.436], [-0.624, 7.63, 3.437], [-1.566, 9.832, 3.786], [9.644, 2.478, 3.787], [4.039, 6.155, 3.787], [4.238, 0.622, 3.831], [-1.368, 4.301, 3.831], [4.898, 7.978, 3.832], [0.721, 3.875, 4.045], [6.986, 7.552, 4.046], [6.326, 0.195, 4.047], [3.796, 2.488, 4.232], [4.457, 9.844, 4.234], [-1.809, 6.166, 4.234], [2.743, 4.551, 4.499], [8.348, 0.873, 4.5], [-2.862, 8.229, 4.502], [1.144, 7.705, 4.713], [6.749, 4.027, 4.713], [0.484, 0.349, 4.714], [1.806, 2.053, 4.871], [8.072, 5.729, 4.874], [2.467, 9.407, 4.875], [5.873, 2.157, 4.941], [0.267, 5.835, 4.941], [6.533, 9.512, 4.942], [-0.677, 2.062, 5.205], [5.588, 5.74, 5.205], [-0.017, 9.419, 5.206], [8.494, 3.226, 5.455], [2.889, 6.904, 5.455], [-2.716, 10.583, 5.456], [4.469, 10.261, 6.17], [3.808, 2.905, 6.169], [-1.797, 6.584, 6.17], [6.596, 0.2, 6.484], [0.991, 3.877, 6.484], [7.257, 7.554, 6.485], [0.873, 7.608, 6.806], [0.213, 0.253, 6.807], [6.478, 3.93, 6.806], [5.502, 1.972, 7.085], [6.162, 9.327, 7.086], [-0.103, 5.65, 7.085], [4.214, 0.418, 7.277], [4.874, 7.773, 7.277], [-1.392, 4.096, 7.277], [0.363, 9.666, 7.291], [5.968, 5.988, 7.291], [-0.297, 2.311, 7.291], [-2.677, 10.824, 7.507], [2.928, 7.146, 7.507], [8.533, 3.468, 7.507], [-1.582, 9.04, 7.524], [9.629, 1.684, 7.524], [4.023, 5.362, 7.523], [8.345, 0.133, 7.71], [2.74, 3.81, 7.71], [-2.865, 7.488, 7.71], [2.419, 9.207, 7.982], [1.759, 1.852, 7.982], [8.024, 5.529, 7.982], [7.246, 1.907, 8.312], [-3.964, 9.262, 8.313], [1.641, 5.584, 8.313], [4.438, 2.87, 8.631], [5.097, 10.225, 8.632], [-1.168, 6.548, 8.632], [0.395, 9.901, 9.341], [-0.265, 2.545, 9.34], [6.0, 6.222, 9.34], [2.647, 0.048, 9.597], [8.912, 3.725, 9.597], [3.307, 7.403, 9.597], [3.025, 10.978, 9.847], [2.365, 3.623, 9.846], [-3.241, 7.301, 9.846], [0.177, 0.048, 9.953], [6.442, 3.725, 9.953], [0.837, 7.403, 9.952], [2.148, 9.115, 10.067], [7.753, 5.437, 10.066], [1.488, 1.76, 10.067], [5.505, 1.213, 10.33], [6.165, 8.568, 10.329], [-0.101, 4.891, 10.329], [4.446, 3.282, 10.566], [5.106, 10.638, 10.567], [-1.159, 6.96, 10.567], [-3.688, 9.247, 10.772], [7.522, 1.892, 10.773], [1.917, 5.57, 10.771], [9.608, 1.47, 10.954], [4.003, 5.148, 10.953], [-1.603, 8.826, 10.953], [-1.416, 3.291, 11.014], [4.85, 6.969, 11.014], [-0.756, 10.647, 11.014], [3.248, 1.825, 11.345], [-2.357, 5.503, 11.345], [3.908, 9.18, 11.345], [1.006, 9.496, 11.666], [0.347, 2.141, 11.666], [6.611, 5.818, 11.666], [-2.889, 10.723, 11.902], [8.322, 3.368, 11.902], [2.716, 7.045, 11.901], [5.754, 2.876, 12.011], [6.415, 10.23, 12.011], [0.149, 6.554, 12.01], [7.364, 0.771, 12.271], [8.024, 8.124, 12.269], [1.759, 4.448, 12.268], [5.161, 7.492, 12.792], [-1.102, 3.815, 12.791], [4.501, 0.137, 12.792]], "held_atoms": [0, 1, 2, 3, 4, 5, 6, 7, 8, 9, 10, 11, 12, 13, 14, 15, 16, 17, 18, 19, 20, 21, 22, 23, 24, 25, 26, 27, 28, 29, 30, 31, 32, 33, 34, 35, 36, 37, 38, 39, 40, 41, 42, 43, 44, 45, 46, 47], "kicked_atoms": [111, 130], "direction_of_the_kick": [0.157, 0.75, 0.643], "moves_of_over_0.2_Å_by_the_end_of_the_trial_at_12.79_eV": {"O 84": [0.1, 0.19, -0.04], "O 87": [-0.19, -0.12, 0.06], "O 88": [-0.33, 0.1, 0.13], "O 91": [-0.04, -0.01, 0.28], "F 94": [-0.16, 0.21, 0.66], "F 95": [-0.06, 0.2, 0.27], "Hf 97": [-0.01, 0.21, 0.17], "F 99": [0.19, 0.33, 0.29], "F 101": [0.4, 0.43, 0.94], "Hf 102": [-0.07, 0.07, 0.27], "Hf 103": [-0.08, 0.28, 0.02], "Hf 104": [-0.03, 0.08, 0.31], "Hf 105": [0.06, 0.07, -0.22], "Hf 106": [0.27, 0.4, -0.03], "Hf 107": [0.16, 0.22, -0.48], "O 108": [-0.05, 0.18, 0.25], "Hf 111": [2.87, 3.91, 5.42], "F 114": [0.11, -0.21, -0.41], "F 115": [-0.08, 0.24, 0.24], "F 117": [0.14, 0.32, -0.07], "F 118": [1.25, 5.67, 6.58], "F 119": [-0.01, 0.33, 0.15], "F 120": [-0.69, 0.95, -0.12], "F 121": [4.28, 5.32, 3.63], "F 122": [-0.25, -0.01, -0.03], "F 123": [-1.24, 0.37, 0.7], "F 124": [-0.62, 0.23, 0.23], "F 125": [-0.79, 0.68, 0.68], "F 126": [0.04, 2.07, 0.25], "F 127": [0.06, 0.56, 0.0], "F 128": [-1.71, 1.74, 4.72], "F 129": [-0.39, 0.19, 0.05], "F 130": [3.92, 2.56, 2.25]}}, "run_times": ["r²SCAN relaxation in VASP (132 atoms): 915 s on 32 vCPUs (AMD EPYC).", "single point in VASP (r²SCAN), 15 runs (126 to 132 atoms): 212 to 2,342 s each on 32 vCPUs (AMD EPYC, Intel Xeon).", "single points of a free atom or molecule in VASP, in several spin states (r²SCAN), 12 runs (2 to 6 atoms): 116 to 1,042 s each on 16 vCPUs (AMD EPYC, Intel Xeon).", "a leg of a r²SCAN trajectory in VASP, 51 runs (132 atoms): 421 to 5,826 s each on 32 vCPUs (AMD EPYC, Intel Xeon).", "single points in VASP (r²SCAN, r²SCAN+rVV10, PBEsol, RPBE), 2 runs (130 to 132 atoms): 1,341 to 1,367 s each on 32 vCPUs (AMD EPYC).", "single points of a free atom or molecule in VASP, in several spin states (r²SCAN, r²SCAN+rVV10, PBEsol, RPBE) (2 atoms): 210 s on 16 vCPUs (AMD EPYC).", "r²SCAN single point in VASP, with Bader's charges by critic2 (132 atoms): 245 s on 32 vCPUs (AMD EPYC).", "single points in VASP (r²SCAN, HSE06), 2 runs (130 to 132 atoms): 1,082 to 4,218 s each on 32 vCPUs (AMD EPYC).", "single points of a free atom or molecule in VASP, in several spin states (r²SCAN, HSE06) (2 atoms): 175 s on 16 vCPUs (AMD EPYC)."]}